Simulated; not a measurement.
{"formula": "Sr2AuP2", "space_group": "C2/m", "property": "band gap", "method": {"name": "HSE06, without phonons or spin–orbit coupling, but for the values that name the coupling", "program": "dft", "known_error": "In our tests HSE06 closed several narrow gaps, of up to 0.3 eV, and an optical one of 0.75 eV. A zero can also be false where the real crystal has a lower symmetry."}, "notes": ["The change that spin–orbit coupling makes to the gap is from HSE06 made self-consistent with it.", "A gap that the coupling opens usually lies between inverted bands."], "values": {"band_gap_eV": 0.0, "band_gap_with_spin_orbit_eV": 0.12}, "structure": {"cell": {"a": 11.299, "b": 4.291, "c": 10.704, "beta": 110.65}, "sites": [["Sr", "4i", 0.0881, 0, 0.4065], ["Sr", "4i", 0.2977, 0, 0.8504], ["Au", "4i", 0.4297, 0, 0.1787], ["P", "4i", 0.0467, 0, 0.923], ["P", "4i", 0.3387, 0, 0.3596]], "relaxed_in": "r²SCAN+rVV10", "starting_structure": "a calculated one from the Alexandria database"}, "ground_state": {"method": "r²SCAN+rVV10", "program": "dft", "energy_above_hull_meV_per_atom": 71, "band_gap_eV": 0.0, "band_gap_with_spin_orbit_eV": 0.0, "magnetic_order": "none"}, "notes_on_the_results": {"notes": ["The bands touch, cross or nearly do, so any gap is under 0.05 eV.", "The band edges aren't followed once the gap has closed, so how far the bands overlap or have crossed is unknown."]}, "run_times": {"this_property": ["HSE06 single point with band energies (10 atoms, 100 k-points, bands at 4 k-points): 28 s on 16 vCPUs (AMD EPYC).", "HSE06+SOC single point with band energies, 2 runs (10 atoms, 100 k-points): 1.9 min (bands at 1 k-point) and 2.2 min (bands at 5 k-points) on 32 vCPUs (AMD EPYC).", "Together these used 2.3 vCPU-hours."]}}